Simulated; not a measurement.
{"formula": "CaNb3S6", "space_group": "P6_322", "property": "optical response and colour of a metal", "method": {"name": "r²SCAN", "program": "dft", "known_error": "In our tests on 21 metals, its reflectance near 633 nm missed the measured one by 4 percentage points in the median, but by 19 to 28 in copper, TiN and AuAl₂, and in an earlier test by 38 in VN."}, "notes": ["The spectrum is that of independent particles, without local fields or spin–orbit coupling. The free electrons' damping isn't calculated, but taken as 0.1 eV. The transitions between bands are smeared by 0.1 eV, and their lifetimes, which would smooth peaks and dips, are left out.", "A reflectance is a flat surface's at normal incidence, and the colour is that of its mirror reflection in daylight. They and ε are means over polarisations. The film is free-standing and has that mean ε, and the sunlight is AM1.5G. The sphere is far smaller than the wavelength, and a value for a range is a mean over photon energy.", "The lowest plasmon is taken as the first energy at which ε₁ rises through zero with an ε₂ under 2, or under 5 if that zero is sharp. The strongest peak of energy loss can lie far higher."], "structure": {"cell": {"a": 5.835, "c": 14.247}, "sites": [["Ca", "2c", "1/3", "2/3", 0.25], ["Nb", "2a", 0, 0, 0], ["Nb", "4f", "1/3", "2/3", 0.5005], ["S", "12i", 0.0016, 0.3329, 0.6088]], "relaxed_in": "r²SCAN", "starting_structure": "a guess, made by putting other elements into another crystal's structure, and relaxing or resizing it with learned potentials"}, "values": {"unscreened_plasma_energy_of_free_electrons_eV": 2.12, "least_unscreened_plasma_energy_over_polarisations_eV": 0.93, "polarisation_of_plasmon_and_onset": "across c", "lowest_plasmon_eV": 0.77, "interband_onset_eV": 1.96, "width_of_clear_window_above_plasmon_eV": 1.19, "reflectance_percent": {"450 nm": 39, "550 nm": 35, "633 nm": 31, "650 nm": 30}, "permittivity_at_633_nm": {"ε1": 13, "ε2": 1.2}, "interband_ε2": {"0.5 eV": 0.18, "0.75 eV": 0.0, "1 eV": 0.0, "1.25 eV": 0.0, "1.5 eV": 0.15, "2 eV": 1.6, "3 eV": 9.0, "5 eV": 11}, "colour_CIELAB": {"L*": 66, "a*": -2, "b*": -4, "C*": 5}, "sunlight_absorbed_by_an_opaque_piece_percent": 70, "daylight_through_a_10_nm_film_percent": 44, "width_of_hyperbolic_range_eV": 0.3, "absorption_of_a_small_sphere_in_water_um2_per_um3": {"400 to 700 nm": 6.4, "700 to 1350 nm": 0.55}, "mean_interband_ε2_from_800_to_2500_nm": 0.03}, "ground_state": {"method": "r²SCAN", "program": "dft", "energy_above_hull_meV_per_atom": 0, "magnetic_order": "none"}, "notes_on_the_results": {"notes": ["The free electrons' plasma energy is 2.12 eV (2.5 across c and 0.9 along c). The plasmon is given for light polarised across c, where the crystal conducts best. With the transitions between bands, the lowest plasmon lies at 0.77 eV, where that polarisation's ε₁ rises through zero and ε₂, with the free electrons' part, is 1.3. By axis, the lowest plasmons are: 0.77 eV across c and 7.27 eV (a zero at 0.36 eV is too damped) along c.", "Up to 8 eV, the mean ε₂ of the transitions between bands has local peaks of 12 at 2.6 eV and 11 at 5.1 eV. For light polarised across c, the ε₂ of the transitions between bands first reaches 1 at 1.96 eV. It stays under 1 from the plasmon up to 1.96 eV, which is a clear window of 1.19 eV.", "At 633 nm, by axis, ε is 16 + 1.0i across c and 7.0 + 1.5i along c. Depending on the polarisation, it reflects 37% across c and 21% along c, a contrast of 16 points.", "Between 0.5 and 5 eV, a small sphere of it in water absorbs with its most prominent peak at 3.56 eV, where its cross-section for each volume is 41 μm² per μm³ and ε is −0.85 + 5.0i for the polarisation that absorbs most. The sphere's plasmon needs ε₁ near −3.5 and a small ε₂.", "From 0.42 eV to 0.72 eV the crystal is hyperbolic: ε₁ is negative for one polarisation and positive for another, and in both larger in size than ε₂. The loss matters least at 0.48 eV, where ε is −17 + 5.7i across c and 3.0 + 0.97i along c. Its lower end is set by the positive ε₁, and just beyond it ε is 1.5 + 1.6i along c. Its upper end is set by the negative ε₁, and just beyond it ε is −1.4 + 1.6i across c."]}, "run_times": {"this_property": ["r²SCAN single point with independent-particle optics (20 atoms, 192 k-points, 245 bands, k·p interpolation between the k-points): 6.5 min on 4 vCPUs (Intel Xeon)."]}}